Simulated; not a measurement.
{"formula": "ZrTa4Ru5", "space_group": "P4/mmm", "property": "electric field gradients and quadrupole couplings", "method": {"name": "r²SCAN", "program": "dft", "known_error": "In our tests on 74 crystals, none a known magnet or with a U, 83 quadrupole couplings lay typically 10% from the measured ones, but small ones can be far off, and in four salts with nearly degenerate d orbitals Fe's Mössbauer splittings were mostly 1.6 to 3 times too large."}, "notes": ["The gradients are for atoms at rest. Vzz is the tensor's principal value of largest size. A coupling is the size of eQVzz/h, for the isotope's tabulated quadrupole moment Q (Stone, IAEA, INDC(NDS)-0833, 2021). A site's number counts its element's sites in the structure's order.", "Spin–orbit coupling is left out, which can move the gradients at and beside Ta. In our tests it moved some heavy elements' by next to nothing, and Bi's in Bi₂Se₃ by over half.", "The gradients are those of the magnetic state, whose order, uneven filling of the orbitals or slight distortion can give a site a gradient or an asymmetry that the structure's symmetry forbids. Where it makes a site's atoms differ, the largest is given. An NQR line leaves out the hyperfine field of that order, which would split it."], "caution": "Some of these results are doubtful; see the notes after them.", "values": {"sites": {"Zr": {"Vzz_1e21_V_per_m2": -5.28, "asymmetry": 0.0, "isotope": "91Zr", "quadrupole_coupling_size_MHz": 22.5, "highest_NQR_line_MHz": 6.74}, "Ta1": {"Vzz_1e21_V_per_m2": 2.87, "asymmetry": 0.0, "isotope": "181Ta", "quadrupole_coupling_size_MHz": 220, "highest_NQR_line_MHz": 47.2}, "Ta2": {"Vzz_1e21_V_per_m2": 3.36, "asymmetry": 0.0, "isotope": "181Ta", "quadrupole_coupling_size_MHz": 257, "highest_NQR_line_MHz": 55.2}, "Ru1": {"Vzz_1e21_V_per_m2": 0.51, "asymmetry": 0.0, "Vzz_axis": "along c", "isotope": "101Ru", "quadrupole_coupling_size_MHz": 5.64, "highest_NQR_line_MHz": 1.69}, "Ru2": {"Vzz_1e21_V_per_m2": -0.11, "asymmetry": 0.0, "Vzz_axis": "along c", "isotope": "101Ru", "quadrupole_coupling_size_MHz": 1.23, "highest_NQR_line_MHz": 0.368}, "Ru3": {"Vzz_1e21_V_per_m2": -0.47, "asymmetry": 0.0, "Vzz_axis": "along c", "isotope": "101Ru", "quadrupole_coupling_size_MHz": 5.2, "highest_NQR_line_MHz": 1.56}}}, "structure": {"cell": {"a": 3.096, "c": 16.844}, "sites": [["Zr", "1a", 0, 0, 0], ["Ta", "2g", 0, 0, 0.2048], ["Ta", "2g", 0, 0, 0.4022], ["Ru", "1d", 0.5, 0.5, 0.5], ["Ru", "2h", 0.5, 0.5, 0.1173], ["Ru", "2h", 0.5, 0.5, 0.3048]], "relaxed_in": "r²SCAN", "starting_structure": "a calculated one from the Alexandria database"}, "ground_state": {"method": "r²SCAN", "program": "dft", "energy_above_hull_meV_per_atom": 63, "magnetic_order": "ferromagnetic"}, "notes_on_the_results": {"notes": ["At Ru1, a coarser mesh of k-points changes the gradient by 15%.", "At Ru2, a coarser mesh of k-points changes the gradient by 31%.", "At Ru3, a coarser mesh of k-points changes the gradient by 11%.", "By Löwdin's projections, Ru1's d orbitals hold 7.34 electrons, and dxy + dx²−y² − (dxz + dyz)/2 − dz² is −0.05, with z along the axis of Vzz; Ru2's d orbitals hold 7.36 electrons, and dxy + dx²−y² − (dxz + dyz)/2 − dz² is −0.12, with z along the axis of Vzz; Ru3's d orbitals hold 7.34 electrons, and dxy + dx²−y² − (dxz + dyz)/2 − dz² is −0.03, with z along the axis of Vzz. These counts move charge from anions to cations, so they compare only between sites with like neighbours, and to about 0.03 electron. A positive imbalance makes Vzz more positive, but uneven p orbitals, which aren't counted, often outweigh it.", "At Zr, Ta1 and Ta2, a coarser mesh of k-points may change the gradient by up to a quarter, or by 0.04 × 10²¹ V/m² where it is small.", "The remaining notes are on the crystal's structure and ground state.", "DFT often gives a metal weak moments that the real one lacks, so this one's may not be real."]}, "run_times": {"this_property": ["r²SCAN single point with electric field gradients, 2 runs (10 atoms, spin-polarised): 55 s (1,156 k-points) and 85 s (2,646 k-points) on 16 vCPUs.", "r²SCAN single point (10 atoms, 512 k-points, spin-polarised): 98 s on 4 vCPUs (Intel Xeon).", "Together these used 44 vCPU-minutes."]}}